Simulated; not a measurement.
{"material": "amorphous SiO₂/largely crystalline HfO₂ with an oxide layer of 50% Nb and 50% Sn", "family": "dipole layers between amorphous silica and largely crystalline hafnia", "design": {"dopant": "Sn", "codopant": "Nb", "share": 50}, "added_cations_1e14_per_cm2": {"Nb": 3.63, "Sn": 3.63}, "method": "Learned potentials made this structure. NEP89 quenched the two films, and PET-MAD relaxed them, and then, with every mass set to 25 u, melted the middle of the stack at 5000 K, held it at 3200 K for 4.5 ps, cooled it to 1400 K in 9 ps and then to 100 K, and relaxed it. r²SCAN at 500 eV (PAW, Γ point, dipole correction) then relaxed it for up to 12 steps, towards 0.12 eV/Å. Atoms tagged 0 stayed where the potentials put them, and those tagged 2 moved as one body. The undoped stacks' and crystalline oxides' values were calculated beforehand in the DFT code, with the same PAW files. A threshold shift is the vacuum step of a blank, which is the same stack with a layer of HfO₂, less this stack's.", "check_against_measurements": "This method missed its check: for six elements, differences between mean shifts were 0.32 V off, where 0.25 was allowed and predicting no change gives 0.44. That supports a large change's direction, and not its size. The other quantities are unchecked. No measured shift was compared for Nb. No measured shift was compared for Sn.", "limits": "There is no silicon channel, gate metal or fixed charge, and the layer was put at the interface by hand. The potentials have no explicit long-range electrostatics. PET-MAD's energies favour large dipoles more than r²SCAN's do, so it probably exaggerates differences between layers. The slab's free faces can set its gap. The melt's height is fixed by an assumed volume for each oxide, which the added thickness mostly repeats.", "note": "This is one small glass. Its step scatters from glass to glass by 0.6 to 1.2 V, depending on the layer, so only the mean of many is a prediction. A state's shares are as the DFT code divides it among the atoms, and another division would give other shares.", "zero_of_the_shifts": "The blank only adds HfO₂ to HfO₂, which should shift nothing, yet its vacuum step lies 0.26 ± 0.05 V from that of the stack with no layer, for an unknown cause. So the zero of these shifts is unsure by about that much, and those from the blank were mostly more negative than the measured ones. This layer's mean shift is negative from the blank and positive from the stack with no layer, so the calculation doesn't show which way it moves a threshold.", "threshold_shift_of_all_cells_V": {"mean": -0.095, "standard_error": 0.073, "cells": 119, "mean_from_the_stack_with_no_layer": 0.182}, "r2SCAN": {"vacuum_step_hafnia_less_silica_eV": -1.022, "slab_gap_eV": 2.657, "highest_filled_state_shares": {"O": 0.94, "Si": 0.0, "Hf": 0.05, "Nb": 0.0, "Sn": 0.0}, "lowest_empty_state_shares": {"O": 0.45, "Si": 0.01, "Hf": 0.08, "Nb": 0.31, "Sn": 0.15}, "threshold_shift_V": 0.106, "largest_force_left_eV_per_angstrom": 0.057, "dopants": {"Nb": {"effective_coordination_number": 4.96, "oxygen_bond_angstrom": 1.934, "share_of_its_oxygens_on_Si": 0.33, "share_of_its_oxygens_on_Hf": 0.44}, "Sn": {"effective_coordination_number": 4.61, "oxygen_bond_angstrom": 2.013, "share_of_its_oxygens_on_Si": 0.06, "share_of_its_oxygens_on_Hf": 0.83}}, "Si_O_Si_bridges": 44, "oxygens_on_one_Si": 8, "O_O_bonds": 0}, "structure_from_the_learned_potentials": {"cell_angstrom": [10.5, 10.5, 30.0], "elements": "O O O O O O O O O O Si O O Si O Si O Si Si Si O O Si O Si Si O O O O O O O O O Si Si Si Si O O O O Si Si Si Si O O O O O O Si O Si Si Si O Si Si O O O Si O O O O O O O O O Hf O O Hf O O O O Hf Hf O Hf Hf O O O O O O O Hf Hf Hf O O O Hf O O O O Hf O O O O O Hf Hf O O O O Hf O O O Hf Hf O O Hf Hf O O O Hf O Hf O O Hf Hf O Hf O Hf O O O O O O O Nb O O Sn O O Sn O O O Nb Nb O O O O O Nb O Sn Sn O", "tags": "11111101011001100110110011000111111010000000110010101101010001010100000021221212222211112112111112211221111222121222221121212211222221111121221111111111111111111111111111", "positions_angstrom": [[3.497, 7.86, 12.966], [9.53, 4.408, 16.844], [9.582, 10.049, 10.99], [1.377, 0.457, 10.057], [9.951, 4.936, 11.257], [9.435, 3.236, 13.384], [4.453, 9.65, 6.943], [9.445, 0.491, 13.439], [8.537, 1.467, 6.495], [8.342, 6.904, 10.89], [4.581, 6.69, 12.537], [7.376, 3.233, 5.182], [0.946, 4.693, 7.184], [3.34, 1.705, 12.751], [5.853, 0.239, 10.856], [6.876, 3.673, 9.105], [5.668, 2.308, 6.707], [6.142, 0.982, 12.264], [1.507, 2.033, 10.422], [7.638, 4.477, 6.223], [7.571, 4.599, 10.195], [6.98, 2.108, 9.513], [7.037, 1.801, 5.967], [3.736, 7.984, 9.002], [8.578, 1.858, 13.461], [10.441, 10.288, 9.679], [4.227, 7.091, 6.596], [0.634, 2.072, 6.775], [2.06, 8.692, 7.077], [8.199, 8.744, 12.609], [1.618, 5.207, 15.569], [4.394, 6.378, 10.952], [7.523, 1.822, 12.218], [0.274, 2.485, 11.367], [1.316, 4.416, 13.012], [10.15, 5.696, 7.207], [7.238, 7.76, 11.714], [1.544, 3.213, 7.513], [5.978, 0.838, 9.354], [6.539, 0.26, 5.59], [0.088, 8.867, 8.909], [5.784, 6.479, 8.572], [7.687, 3.846, 7.721], [4.573, 2.698, 7.833], [6.429, 0.711, 15.023], [5.024, 7.291, 9.762], [0.469, 8.68, 7.327], [9.09, 5.178, 6.082], [6.167, 8.201, 10.519], [5.279, 3.87, 8.747], [6.193, 10.488, 13.571], [10.352, 9.984, 6.551], [4.058, 5.429, 13.418], [9.613, 9.629, 12.556], [9.738, 0.863, 8.682], [0.002, 3.804, 12.274], [5.798, 6.813, 6.965], [8.893, 5.557, 10.207], [4.536, 1.378, 8.789], [9.944, 0.983, 7.081], [3.575, 8.362, 7.413], [4.132, 4.358, 15.977], [6.461, 5.6, 6.136], [2.813, 2.264, 11.329], [6.073, 9.755, 6.806], [4.922, 1.972, 12.6], [9.519, 5.755, 8.701], [6.605, 8.215, 6.654], [3.15, 3.108, 7.172], [6.627, 10.364, 8.222], [1.504, 2.949, 9.101], [10.481, 7.232, 6.81], [4.546, 1.295, 23.001], [2.943, 7.689, 17.688], [1.044, 8.017, 24.391], [1.041, 9.27, 22.807], [2.7, 5.179, 18.107], [6.293, 5.432, 23.29], [8.119, 4.242, 19.53], [1.046, 6.545, 23.003], [6.292, 4.057, 24.76], [8.04, 9.272, 22.808], [9.794, 5.434, 23.29], [4.546, 2.765, 24.392], [5.83, 2.659, 20.622], [1.16, 9.724, 20.703], [7.899, 0.859, 17.742], [6.97, 2.686, 17.329], [8.043, 6.548, 23.0], [2.804, 0.2, 13.013], [9.825, 10.372, 21.238], [1.047, 4.019, 22.811], [0.659, 3.909, 19.075], [2.671, 8.009, 20.925], [7.425, 7.973, 17.242], [1.2, 3.202, 20.826], [2.143, 6.637, 19.491], [2.796, 1.617, 24.818], [2.793, 4.058, 24.769], [4.361, 6.493, 19.57], [7.995, 2.856, 20.899], [9.789, 1.619, 24.818], [2.796, 6.869, 24.818], [6.306, 5.297, 21.221], [6.128, 0.055, 21.212], [7.98, 9.599, 20.634], [7.997, 6.575, 18.512], [6.293, 9.309, 24.766], [8.044, 1.3, 22.992], [4.544, 6.547, 22.999], [2.913, 0.149, 21.251], [9.791, 0.182, 23.291], [4.517, 1.079, 20.296], [6.292, 6.866, 24.817], [9.794, 6.868, 24.816], [4.55, 9.272, 22.805], [4.541, 4.02, 22.809], [2.793, 0.183, 23.29], [3.252, 2.725, 20.508], [9.12, 8.006, 20.514], [1.043, 1.295, 23.007], [4.603, 4.361, 20.513], [4.545, 8.016, 24.39], [2.585, 5.158, 21.003], [2.794, 9.31, 24.759], [8.044, 2.766, 24.387], [4.495, 6.048, 17.473], [1.834, 10.035, 17.233], [8.044, 4.024, 22.805], [6.298, 1.616, 24.815], [8.043, 8.017, 24.391], [9.792, 4.06, 24.762], [6.296, 0.18, 23.29], [1.17, 1.146, 19.712], [9.884, 2.592, 21.252], [3.918, 9.463, 17.354], [8.134, 6.32, 20.567], [6.509, 5.877, 16.63], [1.044, 2.768, 24.395], [0.93, 8.53, 19.136], [2.795, 5.43, 23.295], [9.789, 9.31, 24.763], [9.758, 5.45, 21.262], [4.428, 9.603, 19.353], [1.649, 2.804, 16.77], [4.313, 1.247, 18.159], [5.182, 4.299, 18.461], [9.708, 0.982, 17.196], [0.692, 8.228, 17.105], [8.022, 1.188, 19.694], [0.577, 6.472, 17.863], [4.907, 2.798, 17.012], [6.169, 7.044, 12.769], [1.35, 8.138, 15.363], [4.671, 8.249, 20.848], [9.39, 8.381, 16.683], [7.581, 9.444, 18.571], [0.549, 9.023, 13.022], [2.745, 4.421, 14.348], [2.392, 9.051, 13.911], [5.371, 8.026, 17.141], [6.603, 7.937, 20.837], [2.871, 2.576, 14.048], [6.912, 10.208, 16.224], [3.563, 9.453, 15.302], [0.854, 4.532, 17.304], [5.106, 1.497, 15.508], [1.039, 1.264, 17.782], [7.702, 4.626, 17.641], [7.672, 1.787, 14.817]]}, "structure_after_r2SCAN": {"cell_angstrom": [10.5, 10.5, 30.0], "elements": "O O O O O O O O O O Si O O Si O Si O Si Si Si O O Si O Si Si O O O O O O O O O Si Si Si Si O O O O Si Si Si Si O O O O O O Si O Si Si Si O Si Si O O O Si O O O O O O O O O Hf O O Hf O O O O Hf Hf O Hf Hf O O O O O O O Hf Hf Hf O O O Hf O O O O Hf O O O O O Hf Hf O O O O Hf O O O Hf Hf O O Hf Hf O O O Hf O Hf O O Hf Hf O Hf O Hf O O O O O O O Nb O O Sn O O Sn O O O Nb Nb O O O O O Nb O Sn Sn O", "tags": "11111101011001100110110011000111111010000000110010101101010001010100000021221212222211112112111112211221111222121222221121212211222221111121221111111111111111111111111111", "positions_angstrom": [[3.479, 7.853, 12.911], [9.307, 4.458, 16.708], [9.495, 10.062, 10.958], [1.347, 0.448, 10.076], [9.893, 4.927, 11.248], [9.353, 3.198, 13.355], [4.453, 9.65, 6.943], [9.404, 0.467, 13.438], [8.537, 1.467, 6.495], [8.324, 6.926, 10.873], [4.536, 6.66, 12.502], [7.376, 3.233, 5.182], [0.946, 4.693, 7.184], [3.291, 1.708, 12.72], [5.813, 0.206, 10.828], [6.876, 3.673, 9.105], [5.668, 2.308, 6.707], [6.076, 0.951, 12.232], [1.464, 2.031, 10.417], [7.638, 4.477, 6.223], [7.538, 4.624, 10.187], [6.979, 2.109, 9.52], [7.037, 1.801, 5.967], [3.736, 7.984, 9.002], [8.506, 1.817, 13.446], [10.415, 10.282, 9.682], [4.227, 7.091, 6.596], [0.634, 2.072, 6.775], [2.06, 8.692, 7.077], [8.139, 8.739, 12.604], [1.494, 5.247, 15.468], [4.376, 6.336, 10.918], [7.476, 1.752, 12.19], [0.202, 2.465, 11.329], [1.229, 4.382, 12.969], [10.15, 5.696, 7.207], [7.197, 7.744, 11.705], [1.544, 3.213, 7.513], [5.978, 0.838, 9.354], [6.539, 0.26, 5.59], [0.088, 8.867, 8.909], [5.784, 6.479, 8.572], [7.687, 3.846, 7.721], [4.573, 2.698, 7.833], [6.281, 0.71, 14.967], [5.007, 7.274, 9.756], [0.469, 8.68, 7.327], [9.09, 5.178, 6.082], [6.13, 8.192, 10.52], [5.279, 3.87, 8.747], [6.075, 10.456, 13.532], [10.352, 9.984, 6.551], [3.982, 5.404, 13.363], [9.546, 9.625, 12.518], [9.738, 0.863, 8.682], [-0.084, 3.772, 12.246], [5.798, 6.813, 6.965], [8.864, 5.572, 10.195], [4.536, 1.378, 8.789], [9.944, 0.983, 7.081], [3.575, 8.362, 7.413], [3.954, 4.358, 15.903], [6.461, 5.6, 6.136], [2.762, 2.3, 11.315], [6.073, 9.755, 6.806], [4.875, 1.967, 12.551], [9.519, 5.755, 8.701], [6.605, 8.215, 6.654], [3.15, 3.108, 7.172], [6.627, 10.364, 8.222], [1.504, 2.949, 9.101], [10.481, 7.232, 6.81], [4.236, 1.326, 22.885], [2.713, 7.739, 17.604], [0.734, 8.047, 24.274], [0.731, 9.301, 22.691], [2.46, 5.217, 18.009], [5.983, 5.463, 23.174], [7.83, 4.28, 19.408], [0.736, 6.576, 22.887], [5.982, 4.088, 24.644], [7.73, 9.303, 22.692], [9.483, 5.464, 23.174], [4.236, 2.796, 24.276], [5.53, 2.688, 20.506], [0.846, 9.764, 20.575], [7.698, 0.888, 17.66], [6.773, 2.73, 17.225], [7.733, 6.578, 22.884], [2.756, 0.194, 12.922], [9.526, 10.423, 21.118], [0.737, 4.05, 22.694], [0.405, 3.978, 18.935], [2.38, 8.054, 20.779], [7.201, 8.025, 17.1], [0.897, 3.265, 20.704], [1.864, 6.683, 19.362], [2.485, 1.648, 24.702], [2.483, 4.089, 24.653], [4.089, 6.529, 19.481], [7.702, 2.906, 20.791], [9.479, 1.649, 24.702], [2.485, 6.899, 24.702], [6.013, 5.32, 21.106], [5.823, 0.08, 21.101], [7.692, 9.632, 20.523], [7.784, 6.625, 18.381], [5.983, 9.339, 24.65], [7.734, 1.331, 22.876], [4.234, 6.578, 22.883], [2.604, 0.175, 21.135], [9.481, 0.213, 23.175], [4.213, 1.121, 20.204], [5.982, 6.897, 24.701], [9.483, 6.899, 24.7], [4.24, 9.302, 22.689], [4.231, 4.051, 22.693], [2.483, 0.213, 23.174], [2.952, 2.766, 20.404], [8.84, 8.042, 20.427], [0.733, 1.326, 22.891], [4.313, 4.396, 20.404], [4.235, 8.047, 24.274], [2.281, 5.207, 20.886], [2.484, 9.34, 24.643], [7.734, 2.797, 24.27], [4.259, 6.096, 17.397], [1.628, 10.088, 17.073], [7.734, 4.055, 22.688], [5.988, 1.646, 24.699], [7.733, 8.048, 24.275], [9.482, 4.091, 24.646], [5.986, 0.211, 23.174], [0.885, 1.191, 19.591], [9.591, 2.628, 21.114], [3.688, 9.492, 17.265], [7.852, 6.361, 20.443], [6.272, 5.904, 16.531], [0.734, 2.799, 24.278], [0.638, 8.616, 18.97], [2.484, 5.461, 23.179], [9.478, 9.34, 24.647], [9.457, 5.464, 21.141], [4.168, 9.644, 19.255], [1.427, 2.841, 16.643], [4.027, 1.294, 18.056], [4.93, 4.332, 18.37], [9.514, 0.988, 17.136], [0.46, 8.279, 16.951], [7.723, 1.228, 19.595], [0.35, 6.524, 17.701], [4.722, 2.816, 16.943], [6.13, 7.003, 12.749], [1.22, 8.167, 15.248], [4.382, 8.295, 20.741], [9.165, 8.419, 16.496], [7.388, 9.463, 18.46], [0.491, 9.003, 12.909], [2.65, 4.416, 14.292], [2.32, 9.043, 13.806], [5.142, 8.057, 17.051], [6.307, 7.968, 20.71], [2.806, 2.561, 14.019], [6.726, 10.196, 16.16], [3.443, 9.478, 15.203], [0.642, 4.581, 17.158], [4.973, 1.517, 15.441], [0.854, 1.3, 17.662], [7.492, 4.68, 17.515], [7.563, 1.746, 14.777]]}, "run_times": ["melt and quench of 2 cells with the learned potential PET-MAD, 64 runs (170 atoms): 2,131 to 8,545 s each on 4 vCPUs (AMD EPYC, Intel Xeon).", "r²SCAN relaxation, 128 runs (170 atoms): 104 to 881 s each on 16 vCPUs (AMD EPYC, Intel Xeon).", "HSE06 single point, 3 runs (170 atoms): 659 to 1,040 s each on 16 vCPUs (AMD EPYC, Intel Xeon)."]}